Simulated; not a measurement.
{"formula": "RhInBi", "space_group": "F-43m", "property": "Bader charges", "method": {"name": "r²SCAN, with Bader's analysis of the density", "program": "our DFT code", "known_error": "In our tests on over 100 crystals, our DFT code's and VASP's mean charges of an element differed by 0.01 e in the median, and by about 0.3 e at most, in perchlorates, where our DFT code's match a calculation with all the electrons."}, "notes": ["A Bader charge is not an oxidation state: in a salt it's usually smaller, and in an alloy it also counts how the atoms share the space.", "Our own script averages the atoms' charges, and gives any maximum of the density on a bond between two like atoms of a non-metal or metalloid to those atoms.", "Electrons between the atoms, as in an electride, count as an atom's unless the density has a maximum there.", "The values leave out spin–orbit coupling."], "structure": {"cell": {"a": 6.491}, "sites": [["Rh", "4a", 0, 0, 0], ["In", "4c", 0.25, 0.25, 0.25], ["Bi", "4d", 0.75, 0.75, 0.75]], "relaxed_in": "r²SCAN", "starting_structure": "a calculated one from the Alexandria database"}, "values": {"mean_charges_e": {"Rh": -0.81, "In": 0.57, "Bi": 0.24}, "mean_basin_volumes_Å3": {"Rh": 21.3, "In": 20.6, "Bi": 26.4}}, "ground_state": {"method": "r²SCAN", "program": "our DFT code", "energy_above_hull_meV_per_atom": 82, "magnetic_order": "none"}, "run_times": {"this_property": ["Our DFT code, r²SCAN single point with Bader charges (3 atoms, 15×15×15 k-mesh): 10 s on 4 vCPUs (AMD EPYC)."]}}